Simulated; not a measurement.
{"formula": "Sc5Co2Al4", "space_group": "Pbam", "property": "orbital make-up of the electronic states", "method": {"name": "r²SCAN, with Löwdin's projections of the states", "program": "our DFT code", "known_error": "In our tests on 61 crystals, our DFT code and VASP agreed within 0.05 eV on a centre and 1 point on a share nine times in ten, but another choice of orbitals often changes a share by 10 to 60% of itself, and typically moves a centre by 0.1 eV, or by 0.3 for an early metal's d and 0.7 for a metal's p."}, "notes": ["Our DFT code projects the states on free atoms' orbitals, made orthogonal by Löwdin's method, and our own script averages over energy, so counts and shares are approximate.", "A shell's centre is the mean energy of the middle 80% of its filled states, over all its element's atoms, and its marks are the means around their 10% and 90% points. Its count includes its share of the bonds, so a formally empty shell has one too.", "Energies are from the Fermi level, and states are counted down to −12 eV, or −17 for Sc 3d and Al 3p. A shell may have gaps between its marks, so its centre is a mean and needn't be a level. Weight in a distant band can pull a mark far out, and the centre too.", "Densities of states are of both spins, and are converged to about 5%, except beside narrow peaks and in dips. Those at the Fermi level are averaged over about 0.1 eV, so beside a steep edge they take in its tail.", "The rest of the states lies in shells that aren't named, such as most elements' outer s, or in no orbital, as between the atoms. Most metals' empty p shells aren't projected on, so their neighbours' counts and shares take in part of that weight.", "The d shell of Sc is wide enough to take in part of the neighbours' states, so its weight in the filled states and at the Fermi level can be too high.", "The remaining notes are on the crystal's structure and ground state.", "r²SCAN puts the magnetic metals Cr, Fe and Co too low in energy beside many of their compounds, so one that has been made can seem unstable, most of all where that element is among its competing phases.", "r²SCAN can give a metal moments that are too large, or that the real one lacks, and can choose the wrong order."], "values": {"filled_shells": {"Sc 3d": {"electrons_per_atom": 1.9, "centre_eV": -1.67, "lower_mark_eV": -4.2, "upper_mark_eV": -0.3}, "Co 3d": {"electrons_per_atom": 7.9, "centre_eV": -1.64, "lower_mark_eV": -2.7, "upper_mark_eV": -0.7}, "Al 3p": {"electrons_per_atom": 2.5, "centre_eV": -2.36, "lower_mark_eV": -5.3, "upper_mark_eV": -0.5}}, "states_at_the_fermi_level_per_eV_per_atom": 0.46, "mean_states_per_eV_per_atom_in_ranges_from_the_fermi_level": {"−1.5 to 0 eV": 0.95, "−0.3 to 0 eV": 0.54, "0 to 0.3 eV": 0.52, "0 to 1.5 eV": 0.56}, "shares_at_the_fermi_level_percent": {"Sc 3d": 48, "Al 3p": 25, "Co 3d": 16, "the rest": 11}, "states_at_the_fermi_level_per_eV_per_atom_of_its_element": {"Sc 3d": 0.49, "Co 3d": 0.4, "Al 3p": 0.31}}, "structure": {"cell": {"a": 7.307, "b": 16.67, "c": 3.206}, "sites": [["Sc", "2a", 0, 0, 0], ["Sc", "4g", 0.1221, 0.4165, 0], ["Sc", "4g", 0.2462, 0.2225, 0], ["Co", "4h", 0.0238, 0.3064, 0.5], ["Al", "4h", 0.067, 0.8478, 0.5], ["Al", "4h", 0.2077, 0.5743, 0.5]], "relaxed_in": "r²SCAN", "starting_structure": "a guess, made by putting other elements into another crystal's structure, and relaxing or resizing it with learned potentials"}, "ground_state": {"method": "r²SCAN", "program": "our DFT code", "energy_above_hull_meV_per_atom": 10, "magnetic_order": "antiferromagnetic"}, "notes_on_the_results": {"notes": ["Within 1.5 eV of the Fermi level the density of states, per eV and atom and averaged over about 0.1 eV, is highest (1.34) at −1.15 eV. It stays above half of that from −2.83 to −0.33 eV, which reaches beyond those 1.5 eV. Within 1.5 eV of the Fermi level it is lowest (0.35) at +0.90 eV."]}, "run_times": {"this_property": ["Our DFT code, r²SCAN single point with density of states (22 atoms, 165 k-points, 720-point k-mesh for the density of states, spin-polarised): 3.6 min on 16 vCPUs (AMD EPYC)."]}}